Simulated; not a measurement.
{"formula": "Rb2CuCl2F2", "space_group": "I4/mmm", "property": "electric field gradients and quadrupole couplings", "method": {"name": "r²SCAN+U (U = 3 eV on Cu)", "program": "dft", "known_error": "In our tests on 74 crystals, none a known magnet or with a U, 83 quadrupole couplings lay typically 10% from the measured ones, but small ones can be far off, and in four salts with nearly degenerate d orbitals Fe's Mössbauer splittings were mostly 1.6 to 3 times too large."}, "notes": ["The gradients are for atoms at rest. Vzz is the tensor's principal value of largest size. A coupling is the size of eQVzz/h, for the isotope's tabulated quadrupole moment Q (Stone, IAEA, INDC(NDS)-0833, 2021).", "The gradients are those of the magnetic state, whose order, uneven filling of the orbitals or slight distortion can give a site a gradient or an asymmetry that the structure's symmetry forbids. Where it makes a site's atoms differ, the largest is given. An NQR line leaves out the hyperfine field of that order, which would split it.", "The remaining notes are on the crystal's structure and ground state.", "In our tests on five chlorides and bromides, the gap in r²SCAN with a U was up to 1.5 eV too narrow. We have tested no fluoride, whose gap may be several eV too narrow.", "r²SCAN+U can choose the wrong magnetic order, or give one to a crystal that really has none."], "caution": "The crystal's structure or ground state is in some doubt; see the notes after the results.", "values": {"sites": {"Rb": {"Vzz_1e21_V_per_m2": 3.7, "asymmetry": 0.0, "isotope": "87Rb", "quadrupole_coupling_size_MHz": 11.9, "highest_NQR_line_MHz": 5.97}, "Cu": {"Vzz_1e21_V_per_m2": 23.3, "asymmetry": 0.0, "Vzz_axis": "along c (towards a neighbouring Cl)", "isotope": "63Cu", "quadrupole_coupling_size_MHz": 124, "highest_NQR_line_MHz": 62.0}, "Cl": {"Vzz_1e21_V_per_m2": 13.3, "asymmetry": 0.0, "isotope": "35Cl", "quadrupole_coupling_size_MHz": 26.2, "highest_NQR_line_MHz": 13.1}, "F": {"Vzz_1e21_V_per_m2": 9.68, "asymmetry": 0.18}}}, "structure": {"cell": {"a": 4.486, "c": 14.989}, "sites": [["Rb", "4e", 0, 0, 0.3788], ["Cu", "2a", 0, 0, 0], ["Cl", "4e", 0, 0, 0.1511], ["F", "4c", 0, 0.5, 0]], "relaxed_in": "r²SCAN+U (U = 3 eV on Cu)", "starting_structure": "a calculated one from the Alexandria database"}, "ground_state": {"method": "r²SCAN+U", "program": "dft", "energy_above_hull_meV_per_atom": 54, "magnetic_order": "antiferromagnetic"}, "notes_on_the_results": {"notes": ["By Löwdin's projections, Cu's d orbitals hold 9.28 electrons, and dxy + dx²−y² − (dxz + dyz)/2 − dz² is +0.69, with z along the axis of Vzz. These counts move charge from anions to cations, so they compare only between sites with like neighbours, and to about 0.03 electron. A positive imbalance makes Vzz more positive, but uneven p orbitals, which aren't counted, often outweigh it.", "The remaining notes are on the crystal's structure and ground state.", "The electrons with a U may settle in several states, and this is the lowest that a search found in this cell."]}, "run_times": {"this_property": ["r²SCAN+U single point with electric field gradients (14 atoms, 144 k-points, spin-polarised): 6 s on 16 vCPUs (AMD EPYC).", "r²SCAN+U single point (14 atoms, 144 k-points, spin-polarised): 24 s on 16 vCPUs (Intel Xeon).", "Together these used 8.0 vCPU-minutes."]}}